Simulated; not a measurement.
{"formula": "CoV2Se4", "space_group": "C2/m", "property": "orbital make-up of the electronic states", "method": {"name": "r²SCAN, with Löwdin's projections of the states", "program": "our DFT code", "known_error": "In our tests on 61 crystals, our DFT code and VASP agreed within 0.05 eV on a centre and 1 point on a share nine times in ten, but another choice of orbitals often changes a share by 10 to 60% of itself, and typically moves a centre by 0.1 eV, or by 0.3 for an early metal's d and 0.7 for a metal's p."}, "notes": ["Our DFT code projects the states on free atoms' orbitals, made orthogonal by Löwdin's method, and our own script averages over energy, so counts and shares are approximate.", "A shell's centre is the mean energy of the middle 80% of its filled states, over all its element's atoms, and its marks are the means around their 10% and 90% points. Its count includes its share of the bonds, so a formally empty shell has one too.", "Energies are from the valence-band top, and states are counted down to −12 eV, or −17 for V 3d and Se 4p. A shell may have gaps between its marks, so its centre is a mean and needn't be a level. Weight in a distant band can pull a mark far out, and the centre too.", "The shares of the highest filled and the lowest empty state are means over any states that are degenerate with them. Those within 0.3 eV can differ, since a flatter band nearby can outweigh that state.", "The rest of the states lies in shells that aren't named, such as most elements' outer s, or in no orbital, as between the atoms. Most metals' empty p shells aren't projected on, so their neighbours' counts and shares take in part of that weight.", "These states are calculated without spin–orbit coupling, which would split Se 4p.", "The remaining notes are on the crystal's structure and ground state.", "r²SCAN's large moments can open a gap in a chalcogenide or pnictide of Fe, Co or Ni that is really a metal, as FeSe is, though a real gap may also be over twice as wide.", "r²SCAN can choose the wrong magnetic order, or give one to a crystal that really has none."], "caution": "The crystal's structure or ground state is in some doubt; see the notes after the results.", "structure": {"cell": {"a": 13.133, "b": 3.644, "c": 6.221, "beta": 117.33}, "sites": [["Co", "2a", 0, 0, 0], ["V", "4i", 0.2549, 0, 0.2926], ["Se", "4i", 0.115, 0, 0.4517], ["Se", "4i", 0.3645, 0, 0.0247]], "relaxed_in": "r²SCAN", "starting_structure": "a calculated one from the Materials Project"}, "values": {"filled_shells": {"Co 3d": {"electrons_per_atom": 7.5, "centre_eV": -2.75, "lower_mark_eV": -4.8, "upper_mark_eV": -1.0}, "V 3d": {"electrons_per_atom": 3.8, "centre_eV": -2.07, "lower_mark_eV": -5.2, "upper_mark_eV": -0.5}, "Se 4p": {"electrons_per_atom": 4.6, "centre_eV": -3.57, "lower_mark_eV": -5.6, "upper_mark_eV": -1.4}}, "shares_within_0.3_eV_of_the_valence_band_top_percent": {"Se 4p": 45, "V 3d": 45, "Co 3d": 7, "the rest": 3}, "shares_within_0.3_eV_of_the_conduction_band_bottom_percent": {"V 3d": 54, "Co 3d": 26, "Se 4p": 16, "the rest": 3}, "shares_of_the_highest_filled_state_percent": {"V 3d": 58, "Se 4p": 38, "Co 3d": 1, "the rest": 2}, "shares_of_the_lowest_empty_state_percent": {"V 3d": 80, "Co 3d": 14, "Se 4p": 5, "the rest": 1}}, "ground_state": {"method": "r²SCAN", "program": "our DFT code", "energy_above_hull_meV_per_atom": 19, "magnetic_order": "antiferromagnetic", "kind_of_order_is_decided_in_this_method": false}, "notes_on_the_results": {"notes": ["The remaining notes are on the crystal's structure and ground state.", "The magnetic order is undecided, since the lowest states are too close to rank with confidence."]}, "run_times": {"this_property": ["Our DFT code, r²SCAN single point with density of states (14 atoms, 9×9×9 k-mesh, 16×16×16 k-mesh for the density of states, spin-polarised): 8.2 min on 16 vCPUs (AMD EPYC)."]}}